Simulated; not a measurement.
{"formula": "KZnPuBr6", "space_group": "P-31c", "property": "magnetic ground state among collinear orders", "method": {"name": "r²SCAN+U (U = 1 eV on Pu)", "program": "dft", "known_error": "Our tests don't give its error for the magnetic order of a compound of Np or Pu, and it can choose the wrong order, or give one to a crystal that really has none."}, "notes": ["The moments are spins alone, and a site's is that within a sphere whose radius is about 0.4 of its atom's shortest bond.", "The values with spin–orbit coupling rest on a further run, with no atom moved and the spins started along c. All the others leave it out. A small change in an actinide's spin doesn't show that the coupling matters little.", "The moments on plutonium are the spins alone, without the orbital moment, which opposes the spin and is usually as large or larger. The real moments on plutonium, and their order, may be quite different, or they may vanish. With five 5f electrons plutonium's real moment is about 1 μB at most, and with six it is zero, so a larger spin here doesn't mean a larger real moment.", "With spin–orbit coupling a gap in r²SCAN+U is usually too narrow, so it needn't be nearer the real one than the gap without."], "caution": "Some of these results are doubtful; see the notes after them.", "structure": {"cell": {"a": 7.177, "c": 14.145}, "sites": [["K", "2b", 0, 0, 0], ["Zn", "2c", "1/3", "2/3", 0.25], ["Pu", "2d", "2/3", "1/3", 0.25], ["Br", "12i", 0.0267, 0.379, 0.1403]], "relaxed_in": "r²SCAN+U (U = 1 eV on Pu)", "starting_structure": "a calculated one from the Alexandria database"}, "values": {"magnetic_order": "ferromagnetic", "kind_of_order_is_decided_in_this_method": false, "net_moment_μB_per_formula_unit": 5.0, "magnetisation_T": 0.18, "site_moments_μB": {"Pu": 4.81}, "with_spin_orbit": {"sizes_of_spin_moments_μB": {"Pu": 4.65}, "net_spin_moment_μB_per_formula_unit": 4.86}, "without_it_on_the_same_k_points": {"sizes_of_spin_moments_μB": {"Pu": 4.81}, "net_spin_moment_μB_per_formula_unit": 5.0}}, "ground_state": {"method": "r²SCAN+U", "program": "dft", "energy_above_hull_meV_per_atom": 57}, "notes_on_the_results": {"notes": ["The magnetic order is undecided, since the lowest states are too close to rank with confidence. One of them has opposed spins and no net moment, and the values are for another. The spins lie 7.2 Å or more apart and hardly couple, so they would be paramagnetic at all but the lowest temperatures.", "This is the lowest state found from nine collinear starts. With the full k-points, and relaxed only where that promised a gain, the best other state, in which the share of Pu–Pu pairs that are opposed is none at 7.18 Å and all at 8.19 Å, lies within 0.1 meV per Pu of it.", "An order of the f orbitals shifts atoms by up to 0.02 Å, which is averaged out in the structure that is given.", "The electrons with a U may settle in several states, and this is the lowest that a search found in this cell. The orbitals with a U have less symmetry than the starting structure, and the atoms were free to follow. A run that starts from free atoms' orbitals, with high parallel spins, ends instead in a metal. That lies 53 meV per atom above the lowest state that a search of the orbitals finds, with both on a starting guess that a learned potential had relaxed and DFT hadn't."]}}